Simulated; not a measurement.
{"formula": "YScRuRh", "space_group": "F-43m", "property": "Mössbauer parameters", "of": {"nucleus": "99Ru"}, "method": {"name": "r²SCAN", "program": "dft", "known_error": "In our tests its isomer shifts missed 11 measured ones by 0.06 mm/s on average, of a range of 1.9."}, "notes": ["The parameters are for atoms at rest. Velocities are for the γ ray of 89.4 keV.", "The isomer shift is against Ru metal, from the density at the nucleus by a straight line that is fitted to the measured shifts of 11 sites. Four of those are complex ions, which we calculated in salts of our own choice."], "values": {"sites": {"Ru": {"isomer_shift_mm_per_s": -0.22, "quadrupole_coupling_mm_per_s": 0}}}, "structure": {"cell": {"a": 6.603}, "sites": [["Y", "4a", 0, 0, 0], ["Sc", "4b", 0.5, 0.5, 0.5], ["Ru", "4c", 0.25, 0.25, 0.25], ["Rh", "4d", 0.75, 0.75, 0.75]], "relaxed_in": "r²SCAN", "starting_structure": "a calculated one from the Alexandria database"}, "ground_state": {"method": "r²SCAN", "program": "dft", "energy_above_hull_meV_per_atom": 40, "magnetic_order": "none"}, "notes_on_the_results": {"notes": ["By Löwdin's projections, Ru's d orbitals hold 7.63 electrons. These counts move charge from anions to cations, so they compare only between sites with like neighbours, and to about 0.03 electron."]}, "run_times": {"this_property": ["r²SCAN single point with electric field gradients, 2 runs (4 atoms): 24 s (5,488 k-points) and 52 s (24×24×24 k-mesh) on 4 vCPUs (Intel Xeon).", "r²SCAN single point (4 atoms, 14×14×14 k-mesh): 16 s on 4 vCPUs (Intel Xeon).", "Together these used 6.1 vCPU-minutes."]}}